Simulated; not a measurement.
{"formula": "C16H16Cl2N4", "space_group": "P-1", "property": "electric field gradients and quadrupole couplings", "method": {"name": "r²SCAN+rVV10", "program": "dft", "known_error": "In our tests on 74 crystals, 83 quadrupole couplings of various elements lay typically 10% from the measured ones, and within 25% four times in five, though small ones can be far off."}, "notes": ["The gradients are for atoms at rest. Vzz is the tensor's principal value of largest size. A coupling is the size of eQVzz/h, for the isotope's tabulated quadrupole moment Q (Stone, IAEA, INDC(NDS)-0833, 2021). A site's number counts its element's sites in the structure's order.", "Our tests had no ²H, and no ¹⁴N in a molecule. Where water or a CH₃, NH₃ or NH₄ group turns, a measured coupling is an average, and can be far smaller.", "The remaining notes are on the crystal's structure and ground state.", "In a crystal of molecules, the gap in r²SCAN+rVV10 was typically 35 to 45% narrower than by G₀W₀ in our tests."], "caution": "Some of these results are doubtful; see the notes after them.", "values": {"sites": {"C1": {"Vzz_1e21_V_per_m2": 0.49, "asymmetry": 0.35}, "C2": {"Vzz_1e21_V_per_m2": 0.47, "asymmetry": 0.3}, "C3": {"Vzz_1e21_V_per_m2": 2.77, "asymmetry": 0.06}, "C4": {"Vzz_1e21_V_per_m2": 0.62, "asymmetry": 0.85}, "C5": {"Vzz_1e21_V_per_m2": 2.43, "asymmetry": 0.33}, "C6": {"Vzz_1e21_V_per_m2": -3.31, "asymmetry": 0.67}, "C7": {"Vzz_1e21_V_per_m2": -2.74, "asymmetry": 0.19}, "C8": {"Vzz_1e21_V_per_m2": 1.99, "asymmetry": 0.21}, "C9": {"Vzz_1e21_V_per_m2": 3.41, "asymmetry": 0.1}, "C10": {"Vzz_1e21_V_per_m2": 1.97, "asymmetry": 0.98}, "C11": {"Vzz_1e21_V_per_m2": 1.31, "asymmetry": 0.08}, "C12": {"Vzz_1e21_V_per_m2": -1.07, "asymmetry": 0.81}, "C13": {"Vzz_1e21_V_per_m2": -2.28, "asymmetry": 0.64}, "C14": {"Vzz_1e21_V_per_m2": 2.54, "asymmetry": 0.33}, "C15": {"Vzz_1e21_V_per_m2": 3.04, "asymmetry": 0.6}, "C16": {"Vzz_1e21_V_per_m2": -3.45, "asymmetry": 0.88}, "H1": {"Vzz_1e21_V_per_m2": 2.79, "asymmetry": 0.02, "isotope": "2H", "quadrupole_coupling_size_MHz": 0.193, "highest_NQR_line_MHz": 0.146}, "H2": {"Vzz_1e21_V_per_m2": 2.82, "asymmetry": 0.02, "isotope": "2H", "quadrupole_coupling_size_MHz": 0.195, "highest_NQR_line_MHz": 0.147}, "H3": {"Vzz_1e21_V_per_m2": 2.78, "asymmetry": 0.02, "isotope": "2H", "quadrupole_coupling_size_MHz": 0.192, "highest_NQR_line_MHz": 0.145}, "H4": {"Vzz_1e21_V_per_m2": 2.77, "asymmetry": 0.03, "isotope": "2H", "quadrupole_coupling_size_MHz": 0.192, "highest_NQR_line_MHz": 0.145}, "H5": {"Vzz_1e21_V_per_m2": 2.82, "asymmetry": 0.02, "isotope": "2H", "quadrupole_coupling_size_MHz": 0.195, "highest_NQR_line_MHz": 0.148}, "H6": {"Vzz_1e21_V_per_m2": 2.79, "asymmetry": 0.04, "isotope": "2H", "quadrupole_coupling_size_MHz": 0.193, "highest_NQR_line_MHz": 0.146}, "H7": {"Vzz_1e21_V_per_m2": 2.75, "asymmetry": 0.03, "isotope": "2H", "quadrupole_coupling_size_MHz": 0.19, "highest_NQR_line_MHz": 0.144}, "H8": {"Vzz_1e21_V_per_m2": 2.79, "asymmetry": 0.03, "isotope": "2H", "quadrupole_coupling_size_MHz": 0.193, "highest_NQR_line_MHz": 0.146}, "H9": {"Vzz_1e21_V_per_m2": 2.91, "asymmetry": 0.07, "isotope": "2H", "quadrupole_coupling_size_MHz": 0.201, "highest_NQR_line_MHz": 0.154}, "H10": {"Vzz_1e21_V_per_m2": 2.79, "asymmetry": 0.03, "isotope": "2H", "quadrupole_coupling_size_MHz": 0.193, "highest_NQR_line_MHz": 0.146}, "H11": {"Vzz_1e21_V_per_m2": 2.88, "asymmetry": 0.08, "isotope": "2H", "quadrupole_coupling_size_MHz": 0.199, "highest_NQR_line_MHz": 0.153}, "H12": {"Vzz_1e21_V_per_m2": 3.6, "asymmetry": 0.18, "isotope": "2H", "quadrupole_coupling_size_MHz": 0.249, "highest_NQR_line_MHz": 0.198}, "H13": {"Vzz_1e21_V_per_m2": 2.87, "asymmetry": 0.09, "isotope": "2H", "quadrupole_coupling_size_MHz": 0.198, "highest_NQR_line_MHz": 0.153}, "H14": {"Vzz_1e21_V_per_m2": 2.87, "asymmetry": 0.05, "isotope": "2H", "quadrupole_coupling_size_MHz": 0.199, "highest_NQR_line_MHz": 0.151}, "H15": {"Vzz_1e21_V_per_m2": 2.87, "asymmetry": 0.06, "isotope": "2H", "quadrupole_coupling_size_MHz": 0.198, "highest_NQR_line_MHz": 0.152}, "H16": {"Vzz_1e21_V_per_m2": 2.6, "asymmetry": 0.08, "isotope": "2H", "quadrupole_coupling_size_MHz": 0.179, "highest_NQR_line_MHz": 0.138}, "N1": {"Vzz_1e21_V_per_m2": -11.4, "asymmetry": 0.17, "isotope": "14N", "quadrupole_coupling_size_MHz": 5.61, "highest_NQR_line_MHz": 4.45}, "N2": {"Vzz_1e21_V_per_m2": -2.83, "asymmetry": 0.36, "isotope": "14N", "quadrupole_coupling_size_MHz": 1.4, "highest_NQR_line_MHz": 1.17}, "N3": {"Vzz_1e21_V_per_m2": -9.84, "asymmetry": 0.23, "isotope": "14N", "quadrupole_coupling_size_MHz": 4.86, "highest_NQR_line_MHz": 3.92}, "N4": {"Vzz_1e21_V_per_m2": -7.31, "asymmetry": 0.26, "isotope": "14N", "quadrupole_coupling_size_MHz": 3.61, "highest_NQR_line_MHz": 2.95}, "Cl1": {"Vzz_1e21_V_per_m2": 35.6, "asymmetry": 0.18, "Vzz_axis": "towards a neighbouring C", "isotope": "35Cl", "quadrupole_coupling_size_MHz": 70.2, "highest_NQR_line_MHz": 35.3}, "Cl2": {"Vzz_1e21_V_per_m2": 34.6, "asymmetry": 0.12, "Vzz_axis": "towards a neighbouring C", "isotope": "35Cl", "quadrupole_coupling_size_MHz": 68.3, "highest_NQR_line_MHz": 34.2}}}, "structure": {"cell": {"a": 7.855, "b": 9.768, "c": 11.427, "alpha": 92.73, "beta": 101.86, "gamma": 113.54}, "sites": [["C", "2i", 0.0259, 0.283, 0.1997], ["C", "2i", 0.0217, 0.0447, 0.2726], ["C", "2i", 0.028, 0.8221, 0.7059], ["C", "2i", 0.0809, 0.2659, 0.4195], ["C", "2i", 0.2531, 0.4728, 0.9715], ["C", "2i", 0.2715, 0.5114, 0.8581], ["C", "2i", 0.2974, 0.8738, 0.4647], ["C", "2i", 0.317, 0.7978, 0.6712], ["C", "2i", 0.3556, 0.5811, 0.0725], ["C", "2i", 0.3348, 0.8461, 0.357], ["C", "2i", 0.3899, 0.6568, 0.8411], ["C", "2i", 0.3903, 0.6982, 0.7193], ["C", "2i", 0.4186, 0.6956, 0.5371], ["C", "2i", 0.4777, 0.7259, 0.0608], ["C", "2i", 0.4495, 0.6733, 0.4222], ["C", "2i", 0.4937, 0.7609, 0.9463], ["H", "2i", -0.0054, 0.6148, 0.7814], ["H", "2i", 0.0226, 0.0336, 0.663], ["H", "2i", 0.0363, 0.3547, 0.4413], ["H", "2i", 0.0508, 0.0174, 0.8185], ["H", "2i", 0.0635, 0.1927, 0.4895], ["H", "2i", 0.0607, 0.7737, 0.8909], ["H", "2i", 0.1769, 0.3163, 0.2013], ["H", "2i", 0.1759, 0.0852, 0.2824], ["H", "2i", 0.1582, 0.3593, 0.9795], ["H", "2i", 0.2325, 0.3204, 0.4212], ["H", "2i", 0.2418, 0.9543, 0.486], ["H", "2i", 0.3107, 0.9344, 0.8027], ["H", "2i", 0.3052, 0.9059, 0.2836], ["H", "2i", 0.3424, 0.5553, 0.162], ["H", "2i", 0.4418, 0.1916, 0.8591], ["H", "2i", 0.493, 0.4078, 0.5962], ["N", "2i", 0.2394, 0.8877, 0.7159], ["N", "2i", 0.3377, 0.7962, 0.5547], ["N", "2i", 0.4089, 0.7462, 0.3344], ["N", "2i", 0.4529, 0.6367, 0.6374], ["Cl", "2i", 0.134, 0.3754, 0.7337], ["Cl", "2i", 0.3472, 0.0574, 0.0656]], "relaxed_in": "r²SCAN+rVV10", "starting_structure": "a measured one from the Crystallography Open Database"}, "ground_state": {"method": "r²SCAN+rVV10", "program": "dft", "energy_above_hull_meV_per_atom": 271, "magnetic_order": "none"}, "notes_on_the_results": {"notes": ["By Löwdin's projections, Cl1's p orbital along the axis of Vzz holds 1.27 electrons, and the two across it 1.93 each on average; Cl2's p orbital along the axis of Vzz holds 1.28 electrons, and the two across it 1.94 each on average. These counts move charge from anions to cations, so they compare only between sites with like neighbours, and to about 0.03 electron. In our tests such counts followed large changes of a gradient, but not always those of about 10%.", "Where the asymmetry is near 1, Vzz's sign and axis say little.", "The remaining notes are on the crystal's structure and ground state.", "Its volume ends 7% smaller than in the measured structure from which it began. The calculation leaves out thermal and zero-point expansion."]}, "run_times": {"this_property": ["r²SCAN+rVV10 single point with electric field gradients (76 atoms, 60 k-points): 35 s on 16 vCPUs (AMD EPYC).", "r²SCAN+rVV10 single point (76 atoms, 60 k-points): 53 s on 16 vCPUs (Intel Xeon).", "Together these used 23 vCPU-minutes."]}}